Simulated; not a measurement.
{"formula": "TiV3W4", "space_group": "Pmmm", "property": "plasma frequency and Fermi velocity", "method": {"name": "r²SCAN", "program": "The DFT code and BoltzTraP2 26.3.1", "known_error": "In our tests on 28 metals, its plasma frequencies missed the measured ones by 13% in the median and were mostly too high, most of all in the magnets Fe and FeSn, at 1.7 and 2.6 times the measured."}, "notes": ["BoltzTraP2 interpolated the bands from 5280 irreducible k-points. The sums over the Fermi surface are at 300 K, without spin–orbit coupling. The plasma frequency is Drude's, unscreened. All electrons are taken to have one mean free path λ, which isn't calculated. Correlations that make electrons heavier are left out."], "values": {"plasma_frequency_eV": 6.53, "rms_fermi_velocity_1e5_m_per_s": 4.86, "resistivity_times_mean_free_path_1e-16_ohm_m2": 6.21, "lowest_plasma_frequency_eV": 5.64, "highest_plasma_frequency_eV": 7.48, "resistivity_times_mean_free_path_along_best_axis_1e-16_ohm_m2": 4.75, "resistivity_times_mean_free_path_along_worst_axis_1e-16_ohm_m2": 8.07}, "structure": {"cell": {"a": 3.084, "b": 4.391, "c": 8.719}, "sites": [["Ti", "1a", 0, 0, 0], ["V", "1c", 0, 0, 0.5], ["V", "2r", 0, 0.5, 0.2501], ["W", "1f", 0.5, 0.5, 0], ["W", "1h", 0.5, 0.5, 0.5], ["W", "2s", 0.5, 0, 0.2587]], "relaxed_in": "r²SCAN", "starting_structure": "a calculated one from the Alexandria database"}, "ground_state": {"method": "r²SCAN", "program": "dft", "energy_above_hull_meV_per_atom": 61, "magnetic_order": "none"}, "notes_on_the_results": {"notes": ["The plasma frequency is 7.48 eV along a, 6.34 along b and 5.64 along c, with a root mean square of 6.53. On their own k-mesh, these sums have 1.02 states per eV and atom at the Fermi level.", "The resistivity times λ is 4.75 × 10⁻¹⁶ Ω m² along a, 6.74 along b and 8.07 along c, with a harmonic mean of 6.21."]}, "run_times": {"this_property": ["r²SCAN single point with band energies (8 atoms, 378 k-points, bands at 120 k-points): 17 s on 4 vCPUs (AMD EPYC).", "r²SCAN single point with band energies, 12 runs (8 atoms, 378 k-points): from 8 s (bands at 304 k-points) to 18 s (bands at 1,320 k-points) on 16 vCPUs (AMD EPYC), summing to 2.7 min.", "BoltzTraP2, band interpolation and Boltzmann transport, 4 runs (8 atoms): from 8 s (10 bands, 120 irreducible k-points) to 23 s (11 bands, 1,980 irreducible k-points) on 4 vCPUs (AMD EPYC), summing to 57 s.", "BoltzTraP2, band interpolation and Boltzmann transport (8 atoms, 11 bands, 5,280 irreducible k-points): 99 s on 32 vCPUs (AMD EPYC).", "Together these used 1.7 vCPU-hours."]}}